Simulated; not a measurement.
{"formula": "Tl2LaNpSe4", "space_group": "P2/m", "property": "magnetic ground state among collinear orders", "method": {"name": "r²SCAN+rVV10", "program": "dft", "known_error": "On compounds of Ce, Yb and the actinides in our tests, it told rightly whether a magnet has a net moment or is an antiferromagnet in 29 of 41, and gave moments to 30 of 43 that have no magnetic order."}, "notes": ["The moments are spins alone, and a site's is that within a sphere whose radius is about 0.4 of its atom's shortest bond.", "A label such as Se2 counts that element's sites, in the structure's order.", "The values with spin–orbit coupling rest on a further run, with no atom moved and the spins started along c. All the others leave it out. A small change in an actinide's spin doesn't show that the coupling matters little.", "A partly filled 5f shell has several states in r²SCAN, and a calculation can end in one that is up to 0.1 eV per atom above the lowest, with another gap and another ranking of the magnetic orders.", "The moments on neptunium are the spins alone, without the orbital moment, which opposes the spin and is usually as large or larger. The real moments on neptunium, and their order, may be quite different, or they may vanish.", "r²SCAN puts the filled 5f levels of neptunium too high and the empty ones too low, so the real gap may be much wider than r²SCAN's.", "With spin–orbit coupling a gap in r²SCAN+rVV10 is usually too narrow, so it needn't be nearer the real one than the gap without."], "caution": "Some of these results are doubtful; see the notes after them.", "structure": {"cell": {"a": 7.498, "b": 4.327, "c": 8.013, "beta": 108.16}, "sites": [["Tl", "1a", 0, 0, 0], ["Tl", "1e", 0.5, 0.5, 0], ["La", "1f", 0, 0.5, 0.5], ["Np", "1g", 0.5, 0, 0.5], ["Se", "2m", 0.2435, 0, 0.7138], ["Se", "2n", 0.2684, 0.5, 0.2889]], "relaxed_in": "r²SCAN+rVV10", "starting_structure": "a calculated one from the Alexandria database"}, "values": {"magnetic_order": "antiferromagnetic", "kind_of_order_is_decided_in_this_method": true, "net_moment_μB_per_formula_unit": 0.0, "site_moments_μB": {"Np": [3.72, -3.72], "Se2": [0.03, -0.03]}, "with_spin_orbit": {"sizes_of_spin_moments_μB": {"Np": 3.59}}, "without_it_on_the_same_k_points": {"sizes_of_spin_moments_μB": {"Np": 3.72}}, "list_of_orders": [{"order": "the ground state's order (spins opposed in none of the Np–Np pairs at 4.33 Å, all at 7.50 Å and none at 8.01 Å)", "energy_meV_per_magnetic_atom": -0.7}, {"order": "spins opposed in none of the Np–Np pairs at 4.33 Å, all at 7.50 Å and all at 8.01 Å", "energy_meV_per_magnetic_atom": -0.4}, {"order": "spins opposed in none of the Np–Np pairs at 4.33 Å, none at 7.50 Å and all at 8.01 Å", "energy_meV_per_magnetic_atom": -0.1}, {"order": "parallel spins", "energy_meV_per_magnetic_atom": 0}, {"order": "spins opposed in all of the Np–Np pairs at 4.33 Å, all at 7.50 Å and half at 8.01 Å", "energy_meV_per_magnetic_atom": 1.2}]}, "ground_state": {"method": "r²SCAN+rVV10", "program": "dft", "energy_above_hull_meV_per_atom": 1}, "notes_on_the_results": {"notes": ["By their coarse meshes of k-points, the list's energies can be several meV off.", "Spins are parallel out to 4.33 Å, and opposed in all of the Np–Np pairs at 7.50 Å and in none at 8.01 Å. The spins form alternating (100) layers, 7.1 Å apart.", "This is the lowest state found from nine collinear starts. The list's distances and energies, per Np, are from rougher runs with fewer k-points, on the structure relaxed from parallel spins. With the two compared states relaxed and with the full k-points, this state lies 1.0 meV per Np below parallel spins. The list leaves out further states, from +1.3 up."]}}